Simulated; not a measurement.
{"film": "amorphous In–Ga–Zn oxide (In:Ga:Zn = 4:2:3)", "defect": "an oxygen vacancy", "method": "Plane-wave PAW DFT in VASP 6.6.1, with the potentials In_d, Ga_d_GW, Zn, O and H, at 450 eV, in a periodic amorphous cell of about 72 metal atoms, made self-consistent at the one k-point (¼, ¼, ¼). Each run begins with a rough one in PBEsol, which in a charged cell gives a BRMIX warning, as it starts from neutral atoms. Every run is a single point at a structure that r²SCAN relaxed in our DFT code, in a cell that a learned potential had quenched. A defect's structure is a minimum from a search about one site. It needn't be the lowest there, nor its charge the stable one. The cell has one defect for about 100 O, and a uniform background cancels any charge. Its O are matched to the perfect film's by the least movement, which also names any vacant site, and a distance from the defect is from the nearest of that site and its H. The O K edge is the absorption of X-rays by one O's 1s electron, in the dipole approximation, as the mean of three polarisations. The cell is made self-consistent, without spin, with a whole 1s electron or half of one taken from that O and from the cell, in the meta-GGA r²SCAN or LAK. With that density held, the empty levels are found at four special k-points. A line's energy is its level, plus the cost in total energy of the whole hole in the same functional, plus one constant for each method, which puts crystalline ZnO's highest peak at 537.6 eV, the median of seven published spectra, which span 1.1 eV. Lines are Gaussians, 1 eV wide at half height, and there are no vibrations or excitations of a second electron. Everything is for 528 to 548 eV. The edge is where the cross-section first reaches 0.25 Mb, the mean energy is weighted by it, and a peak is a maximum that stands out by 3% of the highest. An initial-state shift is the depth of r²SCAN's 1s level with no hole, less the mean in the perfect cell. For that, the levels of the half of the atoms that lie furthest from the defect are aligned with the perfect cell's. The O is the hydroxyl's, or at a vacancy the one within 4 Å whose level the vacancy changes most, up or down. It's compared with the O at the same site of the perfect film. A film's spectrum would be the mean over all its O. The initial-state shifts aren't corrected for the charged defect's periodic images or background. In, Ga and Zn count as bonded to O within 2.65, 2.35 and 2.5 Å, and to H within 2.45, 2.2 and 2.25, and H to O within 1.3.", "film's_making": "The film is modelled by 6 cubic, periodic and stoichiometric cells of 168 atoms, with no surface and no hydrogen of their own. A learned potential cooled each from a melt, at 10 K/ps from 1,900 to 700 K, at no pressure. 2 more of this film's cells were dropped for beginning to crystallise. r²SCAN relaxed the cells to zero pressure, though a cube keeps a shear stress of about 1 GPa, and aged them: it put a vacancy (neutral, and +2) or a proton at each O, or a hydride beside each metal atom, relaxed, undid that and relaxed again, and kept any form that was over 0.04 eV lower with no O–O or metal–metal bond. A wider search can still find lower ones. A sputtered or ALD film isn't made so, and its structure may differ.", "known_errors": "At three sites in r²SCAN with a whole hole, a 3×3×3 mesh in place of the four k-points changed the cross-section by 1% on average, and moved the edge and peaks by at most 0.1 eV, though a faint peak can come or go. No larger cell was tried, and no second code has repeated a spectrum.", "lab_check": "Six measured peaks of crystalline β-Ga₂O₃, In₂O₃ and Mg(OH)₂ were compared with our nearest ones. On the scale that we had fixed beforehand, from the highest peaks of ZnO and MgO, r²SCAN's with a whole hole were 1.0 eV off on average, or 30% of the peaks' spacing, which misses our bar of 15%. That matched different peaks of MgO, so after seeing the spectra we set the scale here on ZnO alone. On it the miss is 0.5 eV (15%) with a whole hole in either functional, which is no fresh test. Half a hole does as well on the oxides, but gives no separate first peak in the hydroxide. The heights weren't checked, and we found no measured spectrum of a film like these or of a defect.", "series": "O K edges: oxygen vacancies in amorphous In–Ga–Zn oxide (In:Ga:Zn = 4:2:3)", "cell": {"name": "cell 1, site 120", "atoms_with_no_defect": "In32 Ga16 Zn24 O96", "side_Å": 12.83, "film's_density_g/cm³": 6.04}, "charge": "+2", "metals_about_the_vacant_site_in_the_perfect_film": "InGa2Zn", "atoms_within_4_Å_of_the_defect_or_described_below,_by_their_numbers_in_this_cell,_xyz_in_Å": "the vacant site: 0.00 0.00 0.00; O 108: 0.42 0.15 -2.11; O 141: -0.82 -0.79 1.88; In 30: 2.20 0.01 0.00; Ga 35: -0.35 1.01 1.94; Ga 39: -0.99 -2.10 0.61; O 90: 1.45 1.12 1.64; O 111: 1.58 -1.87 0.74; O 135: -0.51 -2.38 -1.25; O 91: -1.60 2.14 1.38; Zn 57: -0.40 1.88 -2.45; Ga 44: -0.45 -1.30 -2.85; Zn 65: -2.62 1.85 -0.26; O 163: -2.92 0.40 -1.54; O 79: -1.24 2.97 -1.14; O 144: 2.71 2.06 -0.77; O 76: -2.78 -2.32 0.21; In 8: 1.27 -3.46 -0.66; O 139: 3.33 -0.60 -1.85; O 99: -0.38 -3.80 1.09; In 27: 1.52 -2.33 2.87", "about_this_form": ["This form is a minimum in r²SCAN, but not in HSE06. Relaxing it in HSE06 in our DFT code led to another structure, with a move of 0.7 Å. All values here, HSE06's included, are at r²SCAN's structure."], "O": "atom 111", "is": "the most changed O within 4 Å", "neighbours_(and_how_many_O_each_metal_has)": "In at 2.11 Å (5 O), In at 2.14 Å (6 O), In at 2.18 Å (5 O)", "from_the_defect_Å": 2.56, "in_the_perfect_film": "In at 2.10 Å (6 O), In at 2.12 Å (6 O), In at 2.13 Å (6 O)", "moved_from_there_Å": 0.49, "initial-state_shift_in_r²SCAN_eV": 0.31, "of_which_the_change_from_the_perfect_film_eV": 0.68, "absorption_in_the_perfect_film": {"cross-section_in_Mb_at_every_0.5_eV_from_528_eV": {"r²SCAN, whole hole": "0.00 0.00 0.00 0.00 0.01 0.04 0.12 0.26 0.48 0.86 1.11 0.99 0.77 0.56 0.47 0.50 0.58 0.70 0.80 0.84 0.85 0.88 0.81 0.67 0.55 0.44 0.38 0.34 0.30 0.26 0.23 0.23 0.23 0.23 0.25 0.27 0.31 0.37 0.37 0.35 0.35", "r²SCAN, half a hole": "0.00 0.00 0.00 0.01 0.04 0.09 0.17 0.28 0.50 0.83 1.08 1.11 0.85 0.60 0.55 0.58 0.67 0.79 0.88 0.95 1.07 1.13 1.05 0.91 0.75 0.61 0.51 0.45 0.37 0.31 0.29 0.28 0.27 0.28 0.29 0.32 0.38 0.40 0.37 0.37 0.40", "LAK, whole hole": "0.00 0.00 0.00 0.00 0.01 0.04 0.12 0.25 0.47 0.85 1.08 0.97 0.78 0.58 0.48 0.49 0.57 0.69 0.78 0.81 0.82 0.84 0.76 0.62 0.51 0.42 0.37 0.34 0.31 0.26 0.23 0.23 0.23 0.23 0.25 0.27 0.31 0.37 0.37 0.34 0.35"}, "peaks_in_eV_(and_Mb)": {"r²SCAN, whole hole": "533.0 (1.11), 538.4 (0.88)", "r²SCAN, half a hole": "533.3 (1.14), 538.4 (1.13), 546.3 (0.40)", "LAK, whole hole": "533.0 (1.08), 538.4 (0.84)"}, "edge_eV": {"r²SCAN, whole hole": 531.48, "r²SCAN, half a hole": 531.38, "LAK, whole hole": 531.49}, "mean_energy_eV": {"r²SCAN, whole hole": 538.05, "r²SCAN, half a hole": 538.17, "LAK, whole hole": 538.04}}, "absorption_with_the_defect": {"cross-section_in_Mb_at_every_0.5_eV_from_528_eV": {"r²SCAN, whole hole": "0.00 0.00 0.00 0.00 0.00 0.03 0.11 0.37 0.80 1.15 1.22 1.02 0.71 0.48 0.37 0.42 0.55 0.64 0.71 0.76 0.80 0.76 0.65 0.54 0.45 0.40 0.40 0.39 0.33 0.28 0.27 0.27 0.26 0.25 0.26 0.32 0.35 0.36 0.37 0.38 0.41", "r²SCAN, half a hole": "0.00 0.00 0.00 0.00 0.02 0.07 0.18 0.38 0.74 1.15 1.36 1.27 0.92 0.55 0.45 0.54 0.64 0.73 0.81 0.92 0.99 0.96 0.86 0.70 0.57 0.54 0.55 0.48 0.38 0.34 0.33 0.31 0.28 0.28 0.33 0.37 0.38 0.38 0.38 0.42 0.45", "LAK, whole hole": "0.00 0.00 0.00 0.00 0.01 0.03 0.13 0.42 0.86 1.16 1.19 0.96 0.67 0.48 0.39 0.43 0.54 0.63 0.68 0.71 0.75 0.71 0.60 0.51 0.42 0.37 0.37 0.37 0.33 0.29 0.28 0.28 0.27 0.26 0.27 0.32 0.35 0.36 0.36 0.37 0.40"}, "peaks_in_eV_(and_Mb)": {"r²SCAN, whole hole": "532.9 (1.23), 538.1 (0.80)", "r²SCAN, half a hole": "533.1 (1.36), 538.0 (0.99)", "LAK, whole hole": "532.8 (1.20), 538.0 (0.75)"}, "edge_eV": {"r²SCAN, whole hole": 531.32, "r²SCAN, half a hole": 531.21, "LAK, whole hole": 531.26}, "mean_energy_eV": {"r²SCAN, whole hole": 537.95, "r²SCAN, half a hole": 537.99, "LAK, whole hole": 537.92}}, "change_from_the_perfect_film_eV": {"edge": {"r²SCAN, whole hole": -0.15, "r²SCAN, half a hole": -0.17, "LAK, whole hole": -0.22}, "mean energy": {"r²SCAN, whole hole": -0.1, "r²SCAN, half a hole": -0.19, "LAK, whole hole": -0.12}}, "run_times": ["r²SCAN ground state, with core levels and field gradients, in VASP, 2 runs (167 to 168 atoms): 425 to 820 s each on 16 vCPUs (AMD EPYC, Intel Xeon).", "r²SCAN single point with a core hole, and its absorption at that density, in VASP, 2 runs (167 to 168 atoms): 1,541 to 2,840 s each on 16 vCPUs (AMD EPYC, Intel Xeon).", "r²SCAN single point with half a core hole, and its absorption at that density, in VASP, 2 runs (167 to 168 atoms): 2,586 to 2,811 s each on 16 vCPUs (AMD EPYC).", "LAK single point with a core hole, and its absorption at that density, in VASP, 2 runs (167 to 168 atoms): 1,866 to 3,037 s each on 16 vCPUs (Intel Xeon).", "LAK ground state, with core levels and field gradients, in VASP, 2 runs (167 to 168 atoms): 596 to 985 s each on 16 vCPUs (AMD EPYC, Intel Xeon)."]}